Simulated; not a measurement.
{"formula": "YScAuZn", "space_group": "F-43m", "property": "Mössbauer parameters", "of": {"nucleus": "197Au"}, "method": {"name": "r²SCAN", "program": "dft", "known_error": "In our tests on ten salts, and no alloy, its splittings missed the measured ones by 0.4 mm/s on average, and by as much where they were small."}, "notes": ["The parameters are for atoms at rest. They are calculated with harder PAW data than usual. Velocities are for the γ ray of 77.3 keV.", "The line was fitted to shifts from −1.47 to +2.45 mm/s, so one outside that range may be further off.", "The values leave out spin–orbit coupling."], "values": {"sites": {"Au": {"isomer_shift_mm_per_s": null, "quadrupole_splitting_mm_per_s": 0}}}, "structure": {"cell": {"a": 6.948}, "sites": [["Y", "4a", 0, 0, 0], ["Sc", "4b", 0.5, 0.5, 0.5], ["Au", "4c", 0.25, 0.25, 0.25], ["Zn", "4d", 0.75, 0.75, 0.75]], "relaxed_in": "r²SCAN", "starting_structure": "a calculated one from the Alexandria database"}, "ground_state": {"method": "r²SCAN", "program": "dft", "energy_above_hull_meV_per_atom": 65, "magnetic_order": "none"}, "notes_on_the_results": {"notes": ["At Au the isomer shift comes out as +5.46 mm/s.", "By Löwdin's projections, Au's d orbitals hold 9.58 electrons. These counts move charge from anions to cations, so they compare only between sites with like neighbours, and to about 0.03 electron.", "The isomer shift is against a source in Pt, from the density at the nucleus by a straight line that is fitted to the measured shifts of 12 sites. It misses those by nearly a fifth of their range, so the shift isn't given as a value."]}, "run_times": {"this_property": ["r²SCAN single point with electric field gradients, 2 runs (4 atoms, 800 eV cutoff): 37 s (17×17×17 k-mesh) and 65 s (23×23×23 k-mesh) on 4 vCPUs (AMD EPYC).", "r²SCAN single point (4 atoms, 14×14×14 k-mesh): 15 s on 4 vCPUs (AMD EPYC).", "Together these used 7.8 vCPU-minutes."]}}